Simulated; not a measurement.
{"material": "amorphous SiO₂/largely crystalline HfO₂ with an oxide layer of 50% B and 50% Lu", "family": "dipole layers between amorphous silica and largely crystalline hafnia", "design": {"dopant": "B", "codopant": "Lu", "share": 50}, "added_cations_1e14_per_cm2": {"B": 3.63, "Lu": 3.63}, "method": "Learned potentials made this structure. NEP89 quenched the two films, and PET-MAD relaxed them, and then, with every mass set to 25 u, melted the middle of the stack at 5000 K, held it at 3200 K for 4.5 ps, cooled it to 1400 K in 9 ps and then to 100 K, and relaxed it. r²SCAN at 500 eV (PAW, Γ point, dipole correction) then relaxed it for up to 12 steps, towards 0.12 eV/Å. Atoms tagged 0 stayed where the potentials put them, and those tagged 2 moved as one body. The undoped stacks' and crystalline oxides' values were calculated beforehand in the DFT code, with the same PAW files. A threshold shift is the vacuum step of a blank, which is the same stack with a layer of HfO₂, less this stack's.", "check_against_measurements": "This method missed its check: for six elements, differences between mean shifts were 0.32 V off, where 0.25 was allowed and predicting no change gives 0.44. That supports a large change's direction, and not its size. The other quantities are unchecked. No measured shift was compared for B. No measured shift was compared for Lu.", "limits": "There is no silicon channel, gate metal or fixed charge, and the layer was put at the interface by hand. The potentials have no explicit long-range electrostatics. PET-MAD's energies favour large dipoles more than r²SCAN's do, so it probably exaggerates differences between layers. The slab's free faces can set its gap. The melt's height is fixed by an assumed volume for each oxide, which the added thickness mostly repeats.", "note": "This is one small glass. Its step scatters from glass to glass by 0.6 to 1.2 V, depending on the layer, so only the mean of many is a prediction. A state's shares are as the DFT code divides it among the atoms, and another division would give other shares.", "zero_of_the_shifts": "The blank only adds HfO₂ to HfO₂, which should shift nothing, yet its vacuum step lies 0.26 ± 0.05 V from that of the stack with no layer, for an unknown cause. So the zero of these shifts is unsure by about that much, and those from the blank were mostly more negative than the measured ones. This layer's mean shift is negative from the blank and positive from the stack with no layer, so the calculation doesn't show which way it moves a threshold.", "threshold_shift_of_all_cells_V": {"mean": -0.141, "standard_error": 0.079, "cells": 125, "mean_from_the_stack_with_no_layer": 0.133}, "r2SCAN": {"vacuum_step_hafnia_less_silica_eV": -1.147, "slab_gap_eV": 4.065, "highest_filled_state_shares": {"O": 0.93, "Si": 0.04, "Hf": 0.0, "B": 0.0, "Lu": 0.03}, "lowest_empty_state_shares": {"O": 0.49, "Si": 0.03, "Hf": 0.35, "B": 0.01, "Lu": 0.12}, "threshold_shift_V": 0.002, "largest_force_left_eV_per_angstrom": 0.266, "dopants": {"B": {"effective_coordination_number": 3.17, "oxygen_bond_angstrom": 1.391, "share_of_its_oxygens_on_Si": 0.36, "share_of_its_oxygens_on_Hf": 0.36}, "Lu": {"effective_coordination_number": 4.42, "oxygen_bond_angstrom": 2.154, "share_of_its_oxygens_on_Si": 0.59, "share_of_its_oxygens_on_Hf": 0.35}}, "Si_O_Si_bridges": 42, "oxygens_on_one_Si": 14, "O_O_bonds": 0}, "structure_from_the_learned_potentials": {"cell_angstrom": [10.5, 10.5, 29.0], "elements": "O O O O O O O O O Si O O Si Si O Si Si Si O O O O O O O Si O O O O O Si O O O O O O O O O O Si Si Si O Si O O O Si O O O Si Si O O Si Si Si O Si O Si Si O O Si O Si Si O Hf O O Hf Hf Hf O O Hf Hf O O O O Hf O O O O Hf Hf Hf Hf Hf O O O O Hf Hf O O O Hf O Hf O O O Hf Hf O O Hf O O Hf O Hf O O O Hf Hf O O O O O O Hf O O O O O O O O O O B O Lu O B Lu O O Lu O O O O O O Lu O O B B", "tags": "01101110110101000101001000100111001000011100110111111101000100000100111121112212122111121122111111222112222212221121222222121221111122122212111111111111111111111111", "positions_angstrom": [[2.528, 2.356, 7.952], [3.002, 8.065, 11.129], [6.743, 10.208, 10.092], [9.384, 2.866, 5.679], [2.746, 3.167, 12.217], [2.447, 5.027, 10.514], [9.11, 9.984, 18.097], [5.701, 1.542, 8.337], [4.678, 2.071, 10.796], [2.615, 6.677, 9.953], [9.777, 0.232, 5.949], [1.051, 6.877, 10.744], [1.121, 2.605, 8.726], [7.685, 0.645, 11.009], [4.651, 5.591, 5.409], [5.046, 5.304, 8.564], [5.757, 1.38, 6.724], [10.06, 9.664, 9.914], [10.267, 6.33, 7.765], [8.999, 7.485, 17.604], [6.161, 8.542, 8.067], [0.676, 4.146, 8.569], [7.423, 0.505, 12.621], [8.3, 8.687, 6.397], [2.06, 7.514, 8.55], [2.782, 2.344, 6.333], [2.992, 0.3, 11.675], [6.246, 7.569, 5.624], [6.214, 5.723, 7.532], [9.458, 8.258, 10.498], [1.228, 9.801, 10.03], [9.94, 6.76, 10.835], [2.756, 3.814, 5.645], [6.211, 10.37, 6.25], [7.25, 2.14, 10.461], [10.495, 1.789, 7.885], [9.468, 9.701, 8.403], [2.093, 6.323, 6.24], [4.251, 1.66, 6.111], [4.152, 9.669, 9.557], [1.281, 2.504, 10.324], [6.326, 8.758, 13.46], [6.706, 8.83, 6.57], [8.045, 3.649, 6.266], [2.82, 9.62, 10.517], [3.842, 3.574, 15.448], [3.29, 5.213, 6.228], [7.271, 10.324, 15.34], [0.259, 4.259, 12.073], [4.254, 6.382, 9.556], [3.649, 1.754, 11.984], [5.649, 4.038, 9.407], [5.96, 7.877, 10.65], [9.844, 6.485, 12.435], [1.117, 7.121, 7.279], [3.495, 2.014, 15.006], [1.428, 1.684, 5.685], [7.371, 4.934, 5.437], [9.78, 4.975, 8.531], [1.573, 3.848, 11.247], [6.162, 5.963, 5.926], [6.855, 2.518, 6.289], [9.676, 9.382, 6.833], [8.59, 4.231, 7.706], [10.389, 1.69, 6.253], [5.735, 9.029, 9.585], [3.717, 4.89, 7.758], [0.492, 8.458, 6.587], [7.484, 9.803, 13.782], [9.279, 5.553, 9.967], [5.833, 2.448, 9.7], [0.182, 9.423, 18.442], [3.654, 8.978, 23.591], [6.935, 4.185, 18.122], [0.212, 10.493, 19.914], [6.195, 0.083, 17.732], [1.905, 2.577, 23.16], [1.906, 7.826, 23.158], [0.205, 3.961, 18.21], [7.157, 6.537, 23.527], [1.936, 2.647, 17.741], [3.654, 5.162, 22.06], [5.405, 7.826, 23.159], [1.269, 0.121, 17.82], [4.265, 0.945, 15.886], [7.071, 4.05, 16.098], [7.128, 5.506, 19.887], [0.159, 10.413, 22.06], [0.79, 5.431, 14.077], [10.213, 6.468, 15.87], [0.153, 3.728, 23.584], [5.404, 9.293, 21.771], [1.986, 1.376, 19.459], [5.481, 1.186, 19.398], [5.241, 6.801, 19.454], [1.962, 6.725, 19.487], [7.487, 5.586, 14.891], [6.764, 7.924, 18.777], [0.156, 6.538, 23.527], [3.656, 1.288, 23.533], [1.906, 4.042, 21.769], [7.43, 8.913, 17.151], [0.616, 1.377, 16.318], [8.907, 9.297, 21.767], [1.907, 1.315, 21.579], [8.908, 6.568, 21.573], [8.905, 2.575, 23.153], [0.156, 8.98, 23.584], [8.961, 1.281, 19.379], [7.152, 3.726, 23.58], [5.402, 1.314, 21.573], [7.156, 1.287, 23.524], [8.904, 6.527, 19.413], [3.596, 3.983, 18.24], [5.405, 6.565, 21.575], [7.199, 0.222, 20.037], [5.403, 2.576, 23.154], [8.904, 4.045, 21.765], [8.911, 1.317, 21.571], [0.155, 5.162, 22.058], [1.908, 6.564, 21.575], [7.155, 10.41, 22.058], [0.302, 8.025, 19.424], [3.655, 3.729, 23.586], [0.337, 4.167, 16.109], [7.154, 5.162, 22.058], [3.655, 10.411, 22.064], [1.908, 5.271, 18.065], [9.63, 2.179, 17.478], [0.188, 2.58, 19.726], [3.614, 5.339, 19.96], [3.707, 0.187, 19.861], [1.908, 9.29, 21.767], [8.906, 7.828, 23.155], [5.346, 2.716, 17.863], [3.655, 6.537, 23.53], [0.156, 1.287, 23.53], [5.403, 4.043, 21.764], [3.567, 7.796, 19.12], [7.156, 8.978, 23.584], [3.604, 2.678, 19.689], [0.1, 5.442, 19.891], [6.002, 5.507, 13.544], [0.535, 8.426, 17.027], [10.218, 9.615, 14.219], [0.849, 9.016, 13.798], [6.179, 1.476, 16.188], [9.273, 0.342, 10.716], [0.298, 5.286, 15.388], [4.091, 4.538, 13.608], [4.303, 1.908, 13.486], [8.994, 9.188, 13.71], [1.485, 7.282, 12.96], [7.185, 7.344, 15.843], [8.874, 4.926, 18.129], [5.228, 5.352, 18.011], [7.414, 2.6, 19.241], [1.925, 1.798, 14.886], [10.203, 0.114, 15.172], [5.275, 7.358, 12.485], [3.419, 6.451, 13.294], [8.985, 4.817, 13.839], [10.138, 7.451, 16.805], [10.135, 5.148, 13.085]]}, "structure_after_r2SCAN": {"cell_angstrom": [10.5, 10.5, 29.0], "elements": "O O O O O O O O O Si O O Si Si O Si Si Si O O O O O O O Si O O O O O Si O O O O O O O O O O Si Si Si O Si O O O Si O O O Si Si O O Si Si Si O Si O Si Si O O Si O Si Si O Hf O O Hf Hf Hf O O Hf Hf O O O O Hf O O O O Hf Hf Hf Hf Hf O O O O Hf Hf O O O Hf O Hf O O O Hf Hf O O Hf O O Hf O Hf O O O Hf Hf O O O O O O Hf O O O O O O O O O O B O Lu O B Lu O O Lu O O O O O O Lu O O B B", "tags": "01101110110101000101001000100111001000011100110111111101000100000100111121112212122111121122111111222112222212221121222222121221111122122212111111111111111111111111", "positions_angstrom": [[2.528, 2.356, 7.952], [2.984, 7.981, 11.096], [6.715, 10.177, 10.067], [9.384, 2.866, 5.679], [2.696, 3.04, 12.252], [2.538, 4.969, 10.582], [9.605, 9.484, 17.74], [5.701, 1.542, 8.337], [4.502, 2.094, 10.58], [2.625, 6.642, 9.927], [9.777, 0.232, 5.949], [1.064, 6.756, 10.65], [1.121, 2.605, 8.726], [7.667, 0.566, 11.007], [4.651, 5.591, 5.409], [5.046, 5.304, 8.564], [5.757, 1.38, 6.724], [10.061, 9.632, 9.916], [10.267, 6.33, 7.765], [9.562, 6.976, 17.196], [6.161, 8.542, 8.067], [0.676, 4.146, 8.569], [7.499, 0.206, 12.611], [8.3, 8.687, 6.397], [2.06, 7.514, 8.55], [2.782, 2.344, 6.333], [3.048, 0.23, 11.671], [6.246, 7.569, 5.624], [6.214, 5.723, 7.532], [9.494, 8.209, 10.499], [1.224, 9.768, 10.043], [9.968, 6.708, 10.839], [2.756, 3.814, 5.645], [6.211, 10.37, 6.25], [7.139, 2.079, 10.589], [10.495, 1.789, 7.885], [9.468, 9.701, 8.403], [2.093, 6.323, 6.24], [4.251, 1.66, 6.111], [4.126, 9.605, 9.542], [1.356, 2.416, 10.287], [6.919, 8.177, 13.256], [6.706, 8.83, 6.57], [8.045, 3.649, 6.266], [2.811, 9.554, 10.526], [4.21, 3.19, 15.474], [3.29, 5.213, 6.228], [7.872, 9.687, 15.139], [0.198, 4.099, 11.845], [4.257, 6.362, 9.554], [3.667, 1.711, 11.88], [5.702, 4.044, 9.384], [5.947, 7.838, 10.61], [9.985, 6.346, 12.437], [1.117, 7.121, 7.279], [4.091, 1.662, 14.785], [1.428, 1.684, 5.685], [7.371, 4.934, 5.437], [9.78, 4.975, 8.531], [1.622, 3.76, 11.202], [6.162, 5.963, 5.926], [6.855, 2.518, 6.289], [9.676, 9.382, 6.833], [8.59, 4.231, 7.706], [10.389, 1.69, 6.253], [5.706, 9.001, 9.57], [3.717, 4.89, 7.758], [0.492, 8.458, 6.587], [7.924, 9.368, 13.524], [9.242, 5.544, 9.957], [5.808, 2.445, 9.688], [0.729, 9.005, 17.956], [4.198, 8.413, 23.202], [7.476, 3.564, 17.841], [0.743, 9.983, 19.514], [6.7, -0.506, 17.405], [2.449, 2.012, 22.772], [2.45, 7.261, 22.77], [0.721, 3.496, 17.958], [7.701, 5.972, 23.138], [2.402, 2.188, 17.412], [4.198, 4.597, 21.671], [5.95, 7.26, 22.77], [1.717, -0.238, 17.369], [5.084, 0.576, 15.319], [7.509, 3.331, 15.789], [7.639, 4.883, 19.534], [0.703, 9.848, 21.671], [1.06, 5.046, 13.822], [11.159, 5.806, 15.962], [0.697, 3.163, 23.195], [5.948, 8.728, 21.382], [2.503, 0.862, 19.072], [5.988, 0.612, 19.033], [5.79, 6.195, 19.084], [2.534, 6.207, 19.1], [7.568, 5.038, 14.719], [7.488, 7.276, 18.602], [0.7, 5.973, 23.138], [4.201, 0.723, 23.144], [2.45, 3.477, 21.38], [7.93, 8.381, 16.896], [1.05, 1.175, 15.929], [9.452, 8.732, 21.378], [2.452, 0.75, 21.19], [9.453, 6.002, 21.184], [9.449, 2.01, 22.765], [0.7, 8.415, 23.196], [9.466, 0.736, 19.042], [7.697, 3.161, 23.191], [5.946, 0.748, 21.184], [7.701, 0.722, 23.135], [9.302, 6.02, 19.006], [4.136, 3.43, 17.799], [5.949, 6.0, 21.186], [7.741, -0.369, 19.659], [5.948, 2.011, 22.765], [9.449, 3.48, 21.377], [9.455, 0.752, 21.182], [0.699, 4.596, 21.67], [2.452, 5.999, 21.187], [7.7, 9.845, 21.669], [1.038, 7.591, 18.85], [4.2, 3.164, 23.198], [0.832, 3.462, 15.707], [7.698, 4.597, 21.67], [4.2, 9.846, 21.676], [2.476, 4.733, 17.709], [10.017, 1.745, 17.241], [0.74, 2.105, 19.413], [4.202, 4.793, 19.577], [4.212, -0.378, 19.484], [2.452, 8.725, 21.378], [9.451, 7.263, 22.766], [5.913, 2.112, 17.53], [4.199, 5.972, 23.142], [0.7, 0.722, 23.142], [5.947, 3.478, 21.376], [4.176, 7.221, 18.675], [7.7, 8.413, 23.195], [4.138, 2.115, 19.266], [0.622, 4.985, 19.493], [6.034, 5.071, 13.427], [0.957, 8.12, 16.467], [10.634, 9.558, 13.806], [1.315, 8.985, 13.501], [6.959, 1.009, 15.881], [9.257, 0.334, 10.674], [0.818, 4.705, 15.167], [4.048, 4.335, 13.642], [4.608, 1.972, 13.205], [9.483, 9.044, 13.217], [1.689, 7.101, 12.856], [7.462, 6.73, 15.728], [9.354, 4.422, 17.751], [5.81, 4.781, 17.607], [7.888, 2.039, 19.027], [2.562, 1.267, 14.655], [10.518, 0.111, 14.681], [5.496, 7.032, 12.414], [3.617, 6.336, 13.302], [9.179, 4.575, 13.742], [10.755, 6.98, 16.496], [10.264, 4.942, 12.931]]}, "run_times": ["melt and quench of 2 cells with the learned potential PET-MAD, 64 runs (164 atoms): 3,859 to 5,714 s each on 4 vCPUs (AMD EPYC, Intel Xeon).", "r²SCAN relaxation, 127 runs (164 atoms): 118 to 786 s each on 16 vCPUs (AMD EPYC, Intel Xeon).", "HSE06 single point, 4 runs (164 atoms): 453 to 815 s each on 16 vCPUs (AMD EPYC, Intel Xeon)."]}